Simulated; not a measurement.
{"formula": "Eu2Tc2O7", "space_group": "Fd-3m", "property": "band gap", "method": {"name": "HSE06, without phonons or spin–orbit coupling", "program": "dft", "known_error": "In our one test on a magnet of a 4d or 5d metal HSE06's gap was about 2 eV wider than the measured one, and in 44 magnetic insulators of 3d metals it missed by 0.7 eV on average."}, "notes": ["The least direct gap is taken within one spin.", "HSE06 with spin–orbit coupling isn't set up here for magnets.", "Spin–orbit coupling, which is left out, splits a partly filled f shell, and may change this gap markedly.", "The remaining notes are on the crystal's structure and ground state.", "r²SCAN can make the volume of a compound of divalent Eu 5% too small. It also binds trivalent Eu too weakly, by about 0.6 eV for each Eu atom beyond its usual error, in our test against measurement.", "r²SCAN can give a metal moments that are too large, or that the real one lacks, and can choose the wrong order."], "caution": "Some of these results are doubtful; see the notes after them.", "structure": {"origin_choice": 2, "cell": {"a": 10.36}, "sites": [["Eu", "16c", 0, 0, 0], ["Tc", "16d", 0.5, 0.5, 0.5], ["O", "8a", 0.125, 0.125, 0.125], ["O", "48f", 0.4226, 0.125, 0.125]], "relaxed_in": "r²SCAN", "starting_structure": "a guess, made by putting other elements into another crystal's structure, and relaxing or resizing it with learned potentials"}, "values": {"band_gap_eV": 0.85, "gap_type": "indirect", "valence_top_at": "X", "conduction_bottom_at": "Γ", "least_direct_gap_eV": 0.91, "least_direct_gap_at": "X", "band_gap_with_spin_orbit_eV": null}, "ground_state": {"method": "r²SCAN", "program": "dft", "energy_above_hull_meV_per_atom": 0, "band_gap_eV": 0.0, "magnetic_order": "ferrimagnetic", "kind_of_order_is_decided_in_this_method": false}, "notes_on_the_results": {"notes": ["Both edges belong to the majority spin.", "HSE06 can hold up moments and open a false gap in a compound of a 4d or 5d metal that is really a metal, as many ruthenates and molybdates are.", "The structure was relaxed as a metal's, since r²SCAN leaves it no gap.", "The remaining notes are on the crystal's structure and ground state.", "Its Eu has a moment of about 6 μB, which marks it as trivalent, or nearly so. The real trivalent ion has no moment in its ground state, since its orbital moment, which is left out here, cancels its spin. r²SCAN also puts its one empty majority-spin 4f level at or just above the Fermi level, which closes any real gap or makes it far too narrow.", "The magnetic order is undecided, since the lowest states are too close to rank with confidence.", "In its magnetic order, a distortion strains the crystal by up to 0.4% and shifts atoms by up to 0.01 Å, which is averaged out in the structure that is given.", "r²SCAN puts europium's filled 4f states too high, which often closes a gap, and then makes its magnetic order unreliable. In that functional the crystal's electrons nearly fill whole bands, so the real one may well be a semiconductor."]}, "run_times": {"this_property": ["HSE06 single point with band energies, 2 runs (22 atoms, 4×4×4 k-mesh, bands at 5 k-points, spin-polarised): 75 s to 3.8 min each on 16 vCPUs.", "HSE06 single point with band energies (22 atoms, 4×4×4 k-mesh, bands at 5 k-points, spin-polarised): 2.7 min on 32 vCPUs (Intel Xeon).", "PBEsol+U single point, 6 runs (22 atoms, 2×2×2 k-mesh, spin-polarised): 9 to 30 s each on 4 vCPUs (Intel Xeon), summing to 2.2 min.", "PBEsol+U search for the lowest filling of the orbitals (22 atoms, 2×2×2 k-mesh, spin-polarised, light settings): 5.5 min on 4 vCPUs (Intel Xeon).", "Together these used 3.3 vCPU-hours."]}}